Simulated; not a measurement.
{"material": "YZnSn2", "space_group": "P4/nmm (129)", "method": "Plane-wave PAW DFT in our DFT code, on a perfect, fully ordered crystal, which may really be disordered, or stable only at another pressure or temperature. The main method, r²SCAN, relaxed it at 0 K within its space group, and searched its primitive cell for a lower electronic or magnetic state. Its Fermi surface is in r²SCAN, PBEsol, LAK (the meta-GGA of Lebeda, Aschebrock and Kümmel), HSE06 and r²SCAN with spin–orbit coupling, all from that structure and any moments, with no further search. Spin–orbit coupling is left out unless it's named. The interpolated bands were cut into sheets at a row of energies, for a thermal mean at 295 K, and Chambers's formula was summed over the electrons' semiclassical orbits on them, without magnetic breakdown. Except in any section on phonons, the scattering isn't calculated. Every state is assumed to have either the same mean free path λ or the same relaxation time, whose size then cancels from the weak-field Hall coefficient. In r²SCAN and r²SCAN with spin–orbit coupling the sheets are the program's coarser ones, since the run with the usual ones failed. The Hall tensors for assumed scattering in r²SCAN and r²SCAN with spin–orbit coupling, at 295 K, and any bands' parts of them, come instead from further runs, in which our own code summed the weak-field limit of Chambers's formula over the sheets' triangles, with no orbits. Those sheets were cut at the usual accuracy, though in r²SCAN with spin–orbit coupling without the program's optional refinement.", "definitions": "The Hall tensor R is that of E = (R B) × J, and is negative for electrons. Its mean is a third of its trace. The Hall density is 1/|eR|, from that mean, and counts the carriers only for a single round pocket. ρλ is the resistivity times an equal path, and its mean is that of the mean conductivity. The Hall mobility is the size of the mean R over the mean resistivity, so in an anisotropic metal it mixes directions. It's left out where the anisotropy is extreme, or puts it above the mobility for every choice of axes. The ballistic conductance is per area of the named plane. x lies along a, y in the plane of a and b, and z at right angles to both.", "tests": "Our tests, as shares of a Hall tensor's largest component (or of 0.5e-10 m³/C, if that is more), for assumed scattering: in the main method, finer meshes and sheets moved about 4,000 metals' tensors at 0 K by a median 0.3%, about one in 100 by over 10%, and the worst by 56%. Our own sum over the triangles stands in for the orbits where the usual sheets failed, where ρλ differs over tenfold between directions, or where the tensors at 0 and 295 K lie very far apart. In PBEsol, VASP with BoltzTraP2 repeated 131 cells of up to 8 atoms within a median 2.5% for equal paths and 5% for equal times, though a tenth were over about 20% off, and the worst 73%. The finer settings moved the mean transverse magnetoresistance at 100 T nm by a median 0.3% of itself and up to 20%, where it's over 0.001%. HSE06's k-mesh is twice as coarse as the others', and neither it nor the phonons' meshes were tested.", "lab_check": "Our Hall coefficients missed their lab check, which was fixed beforehand for equal paths. In 15 nonmagnetic compounds at room temperature, two of them silicides and none an aluminide, the main method's differed from the measured ones by a median 59%, with one sign wrong, and 5 of 14 elements' signs were wrong too. For equal times the compounds' differed by 57%, with no sign wrong. With the phonons' own scattering they differed by 39%, with no sign wrong, in the 14 that gave a value. Most of the measurements are of films or were read off figures, and three doubtful ones were left out. Other studies of three of our worst misses, which we looked for only afterwards, differ from those used by up to tenfold and lie nearer to ours, so these figures may overstate our errors up to twofold.", "doubts": ["Some of these results are doubtful; see the notes after them."], "with_the_phonons'_scattering": "Its phonons weren't calculated, so its stability is unchecked too.", "Hall_coefficient_at_295_K_for_assumed_scattering_1e-10_m3_C": {"r²SCAN": {"equal_mean_free_paths": {"field along a": 3.61, "field along c": 2.12, "mean": 3.11}, "equal_relaxation_times": {"field along a": 0.62, "field along c": 0.947, "mean": 0.729}}, "PBEsol": {"equal_mean_free_paths": {"field along a": 3.56, "field along c": 2.09, "mean": 3.07}, "equal_relaxation_times": {"field along a": 0.613, "field along c": 0.84, "mean": 0.689}}, "LAK": {"equal_mean_free_paths": {"field along a": 3.5, "field along c": 2.08, "mean": 3.03}, "equal_relaxation_times": {"field along a": 1.07, "field along c": 1.11, "mean": 1.08}}, "HSE06": {"equal_mean_free_paths": {"field along a": 3.88, "field along c": 2.32, "mean": 3.36}, "equal_relaxation_times": {"field along a": 0.539, "field along c": 1.02, "mean": 0.698}}, "r²SCAN with spin–orbit coupling": {"equal_mean_free_paths": {"field along a": 3.62, "field along c": 1.95, "mean": 3.06}, "equal_relaxation_times": {"field along a": 0.207, "field along c": 0.623, "mean": 0.346}}}, "its_mean_for_equal_paths": {"sign": "All 5 methods with a value have it positive, though they share that assumption.", "range_across_methods_1e-10_m3_C": 0.33, "as_percent_of_their_mean_size": 11.0}, "from_that_mean": {"r²SCAN": {"sign": "as of holes", "Hall_density_1e22_per_cm3": 2.01, "Hall_density_per_atom": 0.467, "Hall_mobility_for_each_nm_of_path_cm2_V_s": 2.04}, "PBEsol": {"sign": "as of holes", "Hall_density_1e22_per_cm3": 2.03, "Hall_density_per_atom": 0.472, "Hall_mobility_for_each_nm_of_path_cm2_V_s": 2.04}, "LAK": {"sign": "as of holes", "Hall_density_1e22_per_cm3": 2.06, "Hall_density_per_atom": 0.48, "Hall_mobility_for_each_nm_of_path_cm2_V_s": 1.96}, "HSE06": {"sign": "as of holes", "Hall_density_1e22_per_cm3": 1.86, "Hall_density_per_atom": 0.433, "Hall_mobility_for_each_nm_of_path_cm2_V_s": 2.18}, "r²SCAN with spin–orbit coupling": {"sign": "as of holes", "Hall_density_1e22_per_cm3": 2.04, "Hall_density_per_atom": 0.474, "Hall_mobility_for_each_nm_of_path_cm2_V_s": 1.87}}, "by_band_in_r²SCAN_for_equal_paths": {"about": "The bands near the Fermi level, upwards in energy, but for those with next to no part. Two that a screw axis sticks together on a face of the zone count as one.", "bands": [{"percent_of_the_conductivity": 20.3, "part_of_the_mean_Hall_coefficient_1e-10_m3_C": 4.85}, {"percent_of_the_conductivity": 79.7, "part_of_the_mean_Hall_coefficient_1e-10_m3_C": -1.74}]}, "magnetoresistance": {"about": "The rise of the resistivity in a field, in % and to no finer than 0.001, for equal paths. It depends only on the field times the path. A mean is over fields and currents along x, y and z. These values have no lab check.", "transverse_mean": {"r²SCAN": {"100 T nm": 3.0, "1000 T nm": 68.0}, "PBEsol": {"100 T nm": 2.9, "1000 T nm": 71.0}, "LAK": {"100 T nm": 2.8, "1000 T nm": 71.0}, "HSE06": {"100 T nm": 3.1, "1000 T nm": 68.0}, "r²SCAN with spin–orbit coupling": {"100 T nm": 2.6, "1000 T nm": 66.0}}, "longitudinal_mean": {"r²SCAN": {"100 T nm": 2.0, "1000 T nm": 37.0}, "PBEsol": {"100 T nm": 1.8, "1000 T nm": 36.0}, "LAK": {"100 T nm": 1.8, "1000 T nm": 37.0}, "HSE06": {"100 T nm": 2.1, "1000 T nm": 37.0}, "r²SCAN with spin–orbit coupling": {"100 T nm": 1.6, "1000 T nm": 35.0}}, "in_r²SCAN_at_100_T_nm": {"field along x": {"current along x": 1.9, "current along y": 2.3, "current along z": 3.7}, "field along y": {"current along x": 2.3, "current along y": 1.9, "current along z": 3.7}, "field along z": {"current along x": 2.9, "current along y": 2.9, "current along z": 2.2}}}, "Fermi_surface": {"r²SCAN": {"rho_lambda_1e-16_ohm_m2": {"along a": 13.0, "along c": 23.6, "mean": 15.3}, "mean_speed_1e5_m_s": 8.54, "ballistic_conductance_1e15_S_m2": {"(001)": 0.361, "(100)": 0.565, "(110)": 0.516, "(101)": 0.541, "(111)": 0.507}}, "PBEsol": {"rho_lambda_1e-16_ohm_m2": {"along a": 12.9, "along c": 22.8, "mean": 15.1}, "mean_speed_1e5_m_s": 7.95, "ballistic_conductance_1e15_S_m2": {"(001)": 0.372, "(100)": 0.57, "(110)": 0.522, "(101)": 0.547, "(111)": 0.513}}, "LAK": {"rho_lambda_1e-16_ohm_m2": {"along a": 13.1, "along c": 24.0, "mean": 15.5}, "mean_speed_1e5_m_s": 8.55, "ballistic_conductance_1e15_S_m2": {"(001)": 0.355, "(100)": 0.557, "(110)": 0.507, "(101)": 0.534, "(111)": 0.499}}, "HSE06": {"rho_lambda_1e-16_ohm_m2": {"along a": 13.0, "along c": 24.0, "mean": 15.4}, "mean_speed_1e5_m_s": 9.45, "ballistic_conductance_1e15_S_m2": {"(001)": 0.356, "(100)": 0.562, "(110)": 0.512, "(101)": 0.537, "(111)": 0.503}}, "r²SCAN with spin–orbit coupling": {"rho_lambda_1e-16_ohm_m2": {"along a": 14.1, "along c": 23.8, "mean": 16.4}, "mean_speed_1e5_m_s": 8.23, "ballistic_conductance_1e15_S_m2": {"(001)": 0.349, "(100)": 0.518, "(110)": 0.479, "(101)": 0.499, "(111)": 0.471}}}, "at_0_K": {"Hall_coefficient_1e-10_m3_C": {"r²SCAN": {"equal_mean_free_paths": {"field along a": 3.71, "field along c": 2.48, "mean": 3.3}, "equal_relaxation_times": {"field along a": 0.463, "field along c": 0.985, "mean": 0.637}}}, "largest_change_of_a_component_with_finer_meshes_and_sheets_in_r²SCAN": {"equal_mean_free_paths": {"1e-10_m3_C": 0.01, "percent_of_the_largest_component": 0.3}, "equal_relaxation_times": {"1e-10_m3_C": 0.008, "percent_of_the_largest_component": 0.8}}}, "copper_calculated_likewise": {"Hall_coefficient_at_295_K_1e-10_m3_C": {"with_the_phonons'_scattering": {"r²SCAN": -0.399, "PBEsol": -0.389, "RPBE": -0.477}, "equal_mean_free_paths": {"r²SCAN": -0.357, "PBEsol": -0.358, "LAK": -0.35, "HSE06": -0.375}, "equal_relaxation_times": {"r²SCAN": -0.452, "PBEsol": -0.453, "LAK": -0.444, "HSE06": -0.472}}, "transverse_magnetoresistance_at_100_T_nm_percent": {"r²SCAN": 0.027, "PBEsol": 0.027, "LAK": 0.027, "HSE06": 0.028}}, "structure_in_r²SCAN": {"conventional_cell": {"lengths_A": [4.3336, 4.3336, 9.9081], "angles_deg": [90.0, 90.0, 90.0]}, "primitive_vectors_A": [[4.3336, 0.0, 0.0], [0.0, 4.3336, 0.0], [0.0, 0.0, 9.9081]], "fractional_sites": [["Y", 0.5, 0.0, 0.2496], ["Y", 0.0, 0.5, 0.7504], ["Zn", 0.0, 0.0, 0.0], ["Zn", 0.5, 0.5, 0.0], ["Sn", 0.0, 0.0, 0.5], ["Sn", 0.5, 0.5, 0.5], ["Sn", 0.5, 0.0, 0.8229], ["Sn", 0.0, 0.5, 0.1771]]}, "notes_on_the_results": {"doubts": ["In HSE06 the program warned of a possible lower state, with a gap or unpaired spins, though true metals can get that warning too. None was searched for."]}, "run_times": ["r²SCAN relaxation of the crystal, with a search for lower electronic states, in our DFT code (8 atoms): 141 s on 32 vCPUs (Intel Xeon).", "r²SCAN Fermi sheets at 295 K, with their orbits in a magnetic field, in our DFT code, in which at least one calculation stopped for want of memory: 49 s on 16 vCPUs (AMD EPYC).", "r²SCAN Fermi sheets at 295 K, with their orbits in a magnetic field, in our DFT code (8 atoms): 64 s on 16 vCPUs (Intel Xeon).", "r²SCAN Fermi sheets at 0 K, with their orbits in a magnetic field, in our DFT code, 2 runs (8 atoms): 29 to 114 s each on 16 vCPUs (AMD EPYC, Intel Xeon).", "PBEsol Fermi sheets at 295 K, with their orbits in a magnetic field, in our DFT code (8 atoms): 212 s on 16 vCPUs (Intel Xeon).", "LAK Fermi sheets at 295 K, with their orbits in a magnetic field, in our DFT code (8 atoms): 182 s on 16 vCPUs (AMD EPYC).", "HSE06 Fermi sheets at 295 K, with their orbits in a magnetic field, in our DFT code (8 atoms): 389 s on 16 vCPUs (Intel Xeon).", "r²SCAN with spin–orbit coupling Fermi sheets at 295 K, with their orbits in a magnetic field, in our DFT code, in which at least one calculation stopped for want of memory: 83 s on 16 vCPUs (AMD EPYC).", "r²SCAN with spin–orbit coupling Fermi sheets at 295 K, with their orbits in a magnetic field, in our DFT code (8 atoms): 132 s on 16 vCPUs (Intel Xeon).", "r²SCAN Fermi sheets at 295 K, for the sum over their triangles, in our DFT code, 2 runs (8 atoms): 22 to 113 s each on 16 vCPUs (AMD EPYC).", "r²SCAN with spin–orbit coupling Fermi sheets at 295 K, for the sum over their triangles, in our DFT code (8 atoms): 99 s on 16 vCPUs (AMD EPYC)."]}